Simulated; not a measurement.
{"formula": "RaNi4O8", "space_group": "R-3m", "property": "effective masses", "method": {"name": "r²SCAN+U without spin–orbit coupling or phonons, as the bare bands' conductivity masses, averaged over each edge's carriers at 300 K", "program": "The DFT code and BoltzTraP2 26.3.1"}, "notes": ["A carrier's mass is the harmonic mean over directions.", "The distance to the next band is the least at one k-point, among the states within 0.1 eV of the edge.", "The masses are averaged over magnetic domains.", "The moments are held in their order, which a real crystal may have lost at 300 K. Another order, even of nearly the same energy, can halve or double a heavy mass.", "Values are capped at 50 mₑ. A heavier mass is only rough, and the interpolation's noise can make it far too light.", "These masses can depend strongly on the U, and with the same U two codes differed by a quarter in one of our tests. Real carriers in such a crystal may hop as small polarons, which are left out.", "The remaining notes are on the crystal's structure and ground state.", "Rough estimates, from structures that learned potentials relaxed, put some other structures of this formula higher, and DFT didn't calculate them.", "Nearly all the compounds of Ra from which the hull is built are copies of like elements' compounds, so a missing competing phase is likelier than usual.", "In our tests on oxides of divalent Mn or Ni, the gap in r²SCAN with a U was mostly too narrow, by up to 1.8 eV.", "r²SCAN+U can choose the wrong magnetic order, or give one to a crystal that really has none."], "caution": "Some of these results are doubtful; see the notes after them.", "structure": {"cell": {"a": 5.678, "c": 19.642}, "sites": [["Ra", "3a", 0, 0, 0], ["Ni", "3b", 0, 0, 0.5], ["Ni", "9d", 0.5, 0, 0.5], ["O", "6c", 0, 0, 0.2155], ["O", "18h", 0.1566, 0.8434, 0.1166]], "relaxed_in": "r²SCAN+U (U = 2.4 eV on Ni)", "starting_structure": "a guess, made by putting other elements into another crystal's structure, with its cell estimated from like compounds, by learned potentials and a fit to DFT's volumes"}, "values": {"electron_mass_mₑ": 3.2, "electron_masses_by_direction_mₑ": {"in the ab plane": 2.2, "along c": "over 50"}, "electron_density_of_states_mass_mₑ": 8.4, "effective_density_of_conduction_states_at_300_K_per_cm3": 6.1e+20, "distance_to_the_next_conduction_band_of_its_spin_eV": 0.0, "hole_mass_mₑ": 4.2, "hole_masses_by_direction_mₑ": {"in the ab plane": 3.0, "along c": 26}, "hole_density_of_states_mass_mₑ": 6.2, "effective_density_of_valence_states_at_300_K_per_cm3": 3.9e+20, "distance_to_the_next_valence_band_of_its_spin_eV": 0.09}, "ground_state": {"method": "r²SCAN+U", "program": "dft", "energy_above_hull_meV_per_atom": 50, "magnetic_order": "antiferromagnetic"}, "notes_on_the_results": {"notes": ["Electrons: 2.19 mₑ in the ab plane and 61 along c, with a harmonic mean of 3.22. Their density-of-states mass, with all bands and valleys, is 8.44 mₑ. At the edge's own wavevector, the next band of its spin lies 0.03 eV higher. Among the states within 0.1 eV of the edge, that vertical distance falls to zero.", "The gap of these bands, 0.43 eV, is well under HSE06's, 1.56, but HSE06 can overstate the gaps of such compounds, so either may be the nearer.", "The real crystal may be a metal, without these band edges.", "The magnetic cell is twice as large as the crystal's primitive cell. That folds the bands, so the next band can be the same one, brought from another wavevector."], "on_the_method": {"known_error": "We have no test on magnets or on bands as narrow as its electrons' and holes', whose masses depend strongly on the functional and the U, and whose real carriers often hop as small polarons."}}, "run_times": {"this_property": ["r²SCAN+U single point with band energies, 7 runs (26 atoms, 128 k-points, spin-polarised): from 81 s (bands at 1 k-point) to 5.0 min (bands at 320 k-points) on 16 vCPUs (Intel Xeon), summing to 23 min.", "BoltzTraP2, band interpolation and Boltzmann transport (26 atoms, 16 bands, 642 irreducible k-points): 36 s on 4 vCPUs (AMD EPYC).", "Together these used 6.2 vCPU-hours."]}}